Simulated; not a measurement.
{"formula": "La3CuGeSe7", "space_group": "P6_3", "property": "the band gap in LAK, TASK, mTASK or HLE17, semilocal stand-ins for a hybrid", "method": {"name": "a meta-GGA made for gaps, starting from the crystal as relaxed in r²SCAN+rVV10", "program": "VASP 6.6.1", "settings": {"functional": "LAK"}, "run_in": "LAK", "in_general": "Each meta-GGA is self-consistent on the ground state's structure and magnetic order, without spin–orbit coupling. Against measured gaps, our mean signed errors for s–p semiconductors and for insulators over 4.5 eV were: TASK +0.1 and −0.5 eV, mTASK +0.4 and +0.5, LAK −0.2 and −2.4, HLE17 −0.3 and −1.7, and r²SCAN −0.6 and −2.5. All were low for oxides with empty d shells, and TASK averaged −0.7 in oxides and fluorides. VASP gives the levels, and our own scripts find the band edges. Any check in GPAW calls Libxc through a wrapper of our own for LAK and HLE17, and makes some of its PAW files afresh."}, "structure": {"cell": {"a": 10.718, "c": 6.154}, "sites": [["La", "6c", 0.1306, 0.3562, 0], ["Cu", "2a", 0, 0, 0.0274], ["Ge", "2b", "1/3", "2/3", 0.4147], ["Se", "2b", "1/3", "2/3", 0.7924], ["Se", "6c", 0.0926, 0.2524, 0.5165], ["Se", "6c", 0.1006, 0.5797, 0.2644]], "relaxed_in": "r²SCAN+rVV10", "starting_structure": "a measured one from the Crystallography Open Database"}, "values": {"band_gap_in_LAK_in_eV": 1.78, "excess_of_the_least_direct_gap_over_the_band_gap_in_LAK_in_eV": 0.03}, "notes_on_the_results": {"notes": ["Band gap in LAK, by VASP, on the structure that r²SCAN+rVV10 gave: 1.78 eV, indirect, from a point near k = (0, 0, 0.14) to a point near k = (0, 0, 0.33). At their nearest, the two edges' k-points lie 0.19 Å⁻¹ apart. The least direct gap is 1.81 eV, at a point near k = (0, 0, 0.33). Here k is in the reciprocal axes of the conventional cell.", "Band gap in r²SCAN+rVV10 itself, by our DFT code in the ground state: 1.53 eV, indirect, from a point near k = (0, 0, 0.14) to a point near k = (0, 0, 0.35)."]}, "run_times": {"this_calculation": ["VASP, LAK ground state and band-edge search (24 atoms, 36 k-points): 42 min on 16 vCPUs (AMD EPYC)."]}}